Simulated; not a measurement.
{"material": "Ni(001) on Ti₂N(110) (anti-rutile structure)", "family": "metal films on ceramics with which they would react", "design": {"metal": "Ni(001)", "substrate": "Ti2N(110)"}, "interface": "Ni(001) on Ti₂N(110) (anti-rutile structure)", "metal_structure": "fcc", "model": "A clean film on a clean face, at 0 K. It is strained to a common cell with at least six of its atoms to a layer, and never to a smaller one or a multiple of that, even where the two lattices match, so it usually meets the face at many different sites. The work of adhesion is the work to part them, or twice the metal's surface energy if that is less. The contact angle follows from it by the Young–Dupré equation.", "method": "r²SCAN+rVV10 with PAW at 450 eV, in the DFT code. The learned potential PET-MAD searched for the face's reconstruction and the film's placing, and DFT relaxed the lowest that it found, with the ceramic's lower half held and the film's outer layers rigid. There is no dipole correction. Each material's crystal and surface energy, and an insulator's band edges, were calculated once beforehand, and aren't among this design's timed runs.", "check_against_measurements": {"summary": "This method failed its check. On 45 pairs that would react, changes in the work of adhesion were 1.3 J/m² from those of liquid drops, mostly read at second hand, where 0.45 was allowed and predicting none gives 0.94. Under half of the large changes had the right sign. The drops' works were divided by 0.78, for temperature. A real drop lies on the products of its reaction, while this film lies on the unreacted crystal. The angle was not scored, and the height and any barrier are unchecked.", "properties": {}}, "known_limit": "The work to part is the strained film's, while the metal's surface energy is the unstrained one. The contact angle, the cap on the work of adhesion and any interface energy therefore mix the two, and may be biased where the strain changes the film's area by over 5%, as it does in this cell. The size of that bias wasn't calculated.", "warnings": ["The pair was screened for reactions by a potential with no spin, which can miss this metal's."], "caution": "Some of these results are doubtful; see the notes after them.", "work_of_adhesion_J_per_m2": 4.21, "work_to_part_J_per_m2": 4.21, "work_to_part_before_sides_relax_J_per_m2": 4.8, "work_to_part_by_PET_MAD_J_per_m2": 4.07, "given_back_as_sides_relax_J_per_m2": {"film": 0.42, "ceramic": 0.17}, "contact_angle_degrees": 64, "metal_surface_energy_J_per_m2": 2.91, "ceramic_surface_energy_mean_of_both_faces_J_per_m2": 2.87, "first_layer_above_highest_ceramic_atom_angstrom": 1.25, "first_layer_to_nearest_ceramic_atom": {"Ni–Ti": {"least_angstrom": 2.16, "mean_angstrom": 2.42, "film_atoms": 15, "film_atoms_near_the_least": 10, "near_means_within_angstrom": 0.35}, "Ni–N": {"least_angstrom": 2.02, "mean_angstrom": 2.98, "film_atoms": 15, "film_atoms_near_the_least": 3, "near_means_within_angstrom": 0.35}}, "in_the_top_angstrom_of_a_cell_of_the_bare_face": "1 Ti", "area_angstrom2": 84.1, "film_principal_strains": [-0.0148, -0.0528], "angle_as_laid_between_film_shortest_in_plane_bond_and_face_shortest_repeat_degrees": 0.0, "k_mesh": [4, 2, 1], "crystals": ["Ti₂N is indexed in P42/mnm, with a = 4.925 Å, c = 3.019 Å, as DFT relaxed it. It started from the Crystallography Open Database's entry 1100031, which PET-MAD relaxed first."], "structure_relaxed_by_PET_MAD": {"cell_angstrom": [[-6.965, 0.0, 0.0], [0.0, -12.074, 0.0], [0.0, 0.0, 27.38]], "elements": ["Ti", "Ti", "Ti", "Ti", "N", "N", "N", "N", "Ti", "Ti", "Ti", "Ti", "Ti", "Ti", "Ti", "Ti", "N", "N", "N", "N", "Ti", "Ti", "Ti", "Ti", "Ti", "Ti", "Ti", "Ti", "Ti", "Ti", "Ti", "Ti", "Ti", "Ti", "Ti", "Ti", "N", "N", "N", "N", "N", "N", "N", "N", "Ti", "Ti", "Ti", "Ti", "Ti", "Ti", "Ti", "Ti", "N", "N", "N", "N", "Ti", "Ti", "Ti", "Ti", "Ti", "Ti", "Ti", "Ti", "N", "N", "N", "N", "Ti", "Ti", "Ti", "Ti", "Ni", "Ni", "Ni", "Ni", "Ni", "Ni", "Ni", "Ni", "Ni", "Ni", "Ni", "Ni", "Ni", "Ni", "Ni", "Ni", "Ni", "Ni", "Ni", "Ni", "Ni", "Ni", "Ni", "Ni", "Ni", "Ni", "Ni", "Ni", "Ni", "Ni", "Ni", "Ni", "Ni", "Ni", "Ni", "Ni", "Ni", "Ni", "Ni", "Ni", "Ni", "Ni", "Ni", "Ni", "Ni", "Ni", "Ni", "Ni", "Ni", "Ni", "Ni", "Ni", "Ni", "Ni", "Ni", "Ni", "Ni", "Ni", "Ni", "Ni"], "positions_angstrom": [[-3.482, -9.058, 5.5], [-3.482, -6.04, 5.5], [-3.482, -3.021, 5.5], [-3.482, -0.002, 5.5], [-3.484, -7.548, 6.791], [-3.484, -4.53, 6.791], [-3.484, -1.511, 6.791], [-3.484, -10.567, 6.791], [-5.59, -7.548, 6.793], [-5.59, -4.53, 6.793], [-5.59, -1.511, 6.793], [-5.59, -10.567, 6.793], [-1.378, -7.548, 6.791], [-1.378, -4.53, 6.791], [-1.378, -1.511, 6.791], [-1.378, -10.567, 6.791], [-0.001, -9.058, 6.722], [-0.001, -6.039, 6.722], [-0.001, -3.02, 6.722], [-0.001, -0.002, 6.722], [-3.483, -9.057, 8.202], [-3.483, -6.038, 8.202], [-3.483, -3.02, 8.202], [-3.483, -0.001, 8.202], [-0.001, -9.056, 8.864], [-0.001, -6.037, 8.864], [-0.001, -3.019, 8.864], [-0.001, -0.0, 8.864], [-2.067, -7.546, 10.272], [-2.067, -4.528, 10.272], [-2.067, -1.509, 10.272], [-2.067, -10.565, 10.272], [-4.898, -7.546, 10.272], [-4.898, -4.528, 10.272], [-4.898, -1.509, 10.272], [-4.898, -10.565, 10.272], [0.0, -7.546, 10.272], [0.0, -4.528, 10.272], [0.0, -1.509, 10.272], [0.0, -10.565, 10.272], [-3.482, -9.056, 10.272], [-3.482, -6.037, 10.272], [-3.482, -3.019, 10.272], [-3.482, 0.0, 10.272], [0.002, -9.056, 11.668], [0.002, -6.042, 11.696], [0.002, -3.019, 11.696], [0.002, 0.004, 11.693], [-3.483, -9.056, 12.321], [-3.483, -6.002, 12.346], [-3.484, -3.022, 12.353], [-3.484, -0.035, 12.341], [-3.483, -7.563, 13.684], [-3.483, -4.541, 13.807], [-3.484, -1.492, 13.79], [-3.484, -10.552, 13.676], [-5.56, -7.567, 13.816], [-5.596, -4.533, 13.991], [-5.596, -1.504, 13.977], [-5.56, -10.548, 13.813], [-1.406, -7.568, 13.816], [-1.37, -4.533, 13.993], [-1.371, -1.502, 13.977], [-1.407, -10.548, 13.812], [0.002, -9.059, 13.718], [0.001, -6.053, 13.779], [-0.0, -3.019, 13.696], [0.002, 0.012, 13.774], [-3.483, -9.063, 15.153], [-3.483, -6.152, 15.151], [-3.482, -3.004, 15.131], [-3.483, 0.111, 15.145], [-8.921, -7.829, 16.477], [-8.949, -5.411, 16.599], [-8.907, -3.053, 16.627], [-8.963, -0.695, 16.587], [-8.919, -10.338, 16.472], [-6.97, -9.074, 15.667], [-6.969, -6.514, 15.735], [-6.966, -4.222, 16.292], [-6.967, -1.869, 16.292], [-6.969, -11.65, 15.723], [-11.979, -7.829, 16.474], [-11.951, -5.412, 16.596], [-11.994, -3.053, 16.625], [-11.94, -0.694, 16.586], [-11.981, -10.337, 16.47], [-10.449, -9.087, 18.09], [-10.452, -6.676, 18.16], [-10.449, -4.254, 18.209], [-10.45, -1.85, 18.212], [-10.45, 0.576, 18.159], [-8.104, -9.091, 18.333], [-8.101, -6.688, 18.376], [-8.113, -4.267, 18.465], [-8.114, -1.835, 18.461], [-8.099, 0.58, 18.367], [-5.831, -9.086, 18.334], [-5.838, -6.685, 18.376], [-5.821, -4.265, 18.464], [-5.821, -1.834, 18.461], [-5.836, 0.585, 18.368], [-9.29, -7.882, 20.146], [-9.29, -5.467, 20.146], [-9.29, -3.052, 20.146], [-9.29, -0.638, 20.146], [-9.29, -10.297, 20.146], [-6.968, -7.882, 20.146], [-6.968, -5.467, 20.146], [-6.968, -3.052, 20.146], [-6.968, -0.638, 20.146], [-6.968, -10.297, 20.146], [-11.612, -7.882, 20.146], [-11.612, -5.467, 20.146], [-11.612, -3.052, 20.146], [-11.612, -0.638, 20.146], [-11.612, -10.297, 20.146], [-10.451, -9.09, 21.88], [-10.451, -6.675, 21.88], [-10.451, -4.26, 21.88], [-10.451, -1.845, 21.88], [-10.451, 0.57, 21.88], [-8.129, -9.09, 21.88], [-8.129, -6.675, 21.88], [-8.129, -4.26, 21.88], [-8.129, -1.845, 21.88], [-8.129, 0.57, 21.88], [-5.808, -9.09, 21.88], [-5.808, -6.675, 21.88], [-5.808, -4.26, 21.88], [-5.808, -1.845, 21.88], [-5.808, 0.57, 21.88]]}, "structure_relaxed_by_DFT": {"cell_angstrom": [[-6.965, 0.0, 0.0], [0.0, -12.074, 0.0], [0.0, 0.0, 27.38]], "elements": ["Ti", "Ti", "Ti", "Ti", "N", "N", "N", "N", "Ti", "Ti", "Ti", "Ti", "Ti", "Ti", "Ti", "Ti", "N", "N", "N", "N", "Ti", "Ti", "Ti", "Ti", "Ti", "Ti", "Ti", "Ti", "Ti", "Ti", "Ti", "Ti", "Ti", "Ti", "Ti", "Ti", "N", "N", "N", "N", "N", "N", "N", "N", "Ti", "Ti", "Ti", "Ti", "Ti", "Ti", "Ti", "Ti", "N", "N", "N", "N", "Ti", "Ti", "Ti", "Ti", "Ti", "Ti", "Ti", "Ti", "N", "N", "N", "N", "Ti", "Ti", "Ti", "Ti", "Ni", "Ni", "Ni", "Ni", "Ni", "Ni", "Ni", "Ni", "Ni", "Ni", "Ni", "Ni", "Ni", "Ni", "Ni", "Ni", "Ni", "Ni", "Ni", "Ni", "Ni", "Ni", "Ni", "Ni", "Ni", "Ni", "Ni", "Ni", "Ni", "Ni", "Ni", "Ni", "Ni", "Ni", "Ni", "Ni", "Ni", "Ni", "Ni", "Ni", "Ni", "Ni", "Ni", "Ni", "Ni", "Ni", "Ni", "Ni", "Ni", "Ni", "Ni", "Ni", "Ni", "Ni", "Ni", "Ni", "Ni", "Ni", "Ni", "Ni"], "positions_angstrom": [[-3.482, -9.058, 5.5], [-3.482, -6.04, 5.5], [-3.482, -3.021, 5.5], [-3.482, -0.002, 5.5], [-3.484, -7.548, 6.791], [-3.484, -4.53, 6.791], [-3.484, -1.511, 6.791], [-3.484, -10.567, 6.791], [-5.59, -7.548, 6.793], [-5.59, -4.53, 6.793], [-5.59, -1.511, 6.793], [-5.59, -10.567, 6.793], [-1.378, -7.548, 6.791], [-1.378, -4.53, 6.791], [-1.378, -1.511, 6.791], [-1.378, -10.567, 6.791], [-0.001, -9.058, 6.722], [-0.001, -6.039, 6.722], [-0.001, -3.02, 6.722], [-0.001, -0.002, 6.722], [-3.483, -9.057, 8.202], [-3.483, -6.038, 8.202], [-3.483, -3.02, 8.202], [-3.483, -0.001, 8.202], [-0.001, -9.056, 8.864], [-0.001, -6.037, 8.864], [-0.001, -3.019, 8.864], [-0.001, -0.0, 8.864], [-2.067, -7.546, 10.272], [-2.067, -4.528, 10.272], [-2.067, -1.509, 10.272], [-2.067, -10.565, 10.272], [-4.898, -7.546, 10.272], [-4.898, -4.528, 10.272], [-4.898, -1.509, 10.272], [-4.898, -10.565, 10.272], [0.0, -7.546, 10.272], [0.0, -4.528, 10.272], [0.0, -1.509, 10.272], [0.0, -10.565, 10.272], [-3.482, -9.056, 10.272], [-3.482, -6.037, 10.272], [-3.482, -3.019, 10.272], [-3.482, 0.0, 10.272], [-0.0, -9.056, 11.664], [-0.0, -6.041, 11.686], [-0.0, -3.02, 11.678], [-0.0, 0.002, 11.685], [-3.485, -9.058, 12.321], [-3.485, -6.022, 12.338], [-3.484, -3.022, 12.347], [-3.485, -0.017, 12.336], [-3.485, -7.57, 13.679], [-3.485, -4.551, 13.767], [-3.484, -1.488, 13.759], [-3.484, -10.55, 13.676], [-5.576, -7.568, 13.826], [-5.605, -4.539, 13.948], [-5.604, -1.504, 13.939], [-5.574, -10.552, 13.822], [-1.393, -7.567, 13.825], [-1.364, -4.538, 13.946], [-1.365, -1.505, 13.938], [-1.394, -10.552, 13.821], [-0.003, -9.06, 13.745], [-0.003, -6.071, 13.808], [-0.002, -3.021, 13.728], [-0.003, 0.025, 13.8], [-3.484, -9.063, 15.12], [-3.484, -6.125, 15.106], [-3.483, -3.014, 15.09], [-3.484, 0.08, 15.108], [-8.938, -7.833, 16.484], [-8.958, -5.404, 16.588], [-8.919, -3.052, 16.62], [-8.958, -0.694, 16.582], [-8.937, -10.332, 16.481], [-6.967, -9.078, 15.762], [-6.967, -6.546, 15.861], [-6.966, -4.215, 16.268], [-6.966, -1.888, 16.248], [-6.967, -11.622, 15.837], [-11.962, -7.834, 16.485], [-11.941, -5.404, 16.589], [-11.978, -3.052, 16.62], [-11.94, -0.695, 16.582], [-11.963, -10.332, 16.481], [-10.45, -9.086, 18.115], [-10.449, -6.683, 18.168], [-10.449, -4.257, 18.223], [-10.449, -1.84, 18.219], [-10.45, 0.586, 18.162], [-8.103, -9.085, 18.34], [-8.1, -6.673, 18.372], [-8.112, -4.258, 18.458], [-8.111, -1.839, 18.453], [-8.1, 0.576, 18.369], [-5.834, -9.086, 18.339], [-5.835, -6.674, 18.372], [-5.822, -4.258, 18.458], [-5.823, -1.84, 18.453], [-5.835, 0.575, 18.368], [-9.289, -7.879, 20.144], [-9.289, -5.464, 20.144], [-9.289, -3.049, 20.144], [-9.289, -0.634, 20.144], [-9.289, -10.294, 20.144], [-6.967, -7.879, 20.144], [-6.967, -5.464, 20.144], [-6.967, -3.049, 20.144], [-6.967, -0.634, 20.144], [-6.967, -10.294, 20.144], [-11.611, -7.879, 20.144], [-11.611, -5.464, 20.144], [-11.611, -3.049, 20.144], [-11.611, -0.634, 20.144], [-11.611, -10.294, 20.144], [-10.45, -9.086, 21.877], [-10.45, -6.672, 21.877], [-10.45, -4.257, 21.877], [-10.45, -1.842, 21.877], [-10.45, 0.573, 21.877], [-8.128, -9.086, 21.877], [-8.128, -6.672, 21.877], [-8.128, -4.257, 21.877], [-8.128, -1.842, 21.877], [-8.128, 0.573, 21.877], [-5.807, -9.086, 21.877], [-5.807, -6.672, 21.877], [-5.807, -4.257, 21.877], [-5.807, -1.842, 21.877], [-5.807, 0.573, 21.877]]}, "notes_on_the_results": {"warnings": ["The first layer's atoms have moved sideways against one another by 0.6 Å in rms, so that layer has turned or rearranged under the rest of the film, and the results are for that structure. In PET-MAD this placing takes 4.07 J/m² to part, against a median of 3.75 for all 16.", "Some of the ceramic's atoms have moments in the joined cell, so its bare slab was relaxed with spin too, from those moments. That lowered it by 0.18 J/m², with moments that ended at up to 0.37 μB. The work to part allows for this, though only roughly, since the two cells' moments needn't be arranged alike. The ceramic's surface energy doesn't.", "By PET-MAD's energies of known phases, these two would react, by 0.29 eV an atom. This is their contact before any new phase has grown."]}, "run_times": ["search of a film's placings with PET-MAD (132 atoms): 247 s on 16 vCPUs (AMD EPYC).", "r²SCAN+rVV10 relaxation of a slab (132 atoms): 627 s on 60 vCPUs (Intel Xeon).", "r²SCAN+rVV10 relaxation of a slab, 5 runs (60 to 72 atoms): 38 to 1,302 s each on 16 vCPUs (AMD EPYC, Intel Xeon)."]}